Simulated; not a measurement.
{"formula": "BaSiO3", "space_group": "P2_12_12_1", "property": "Raman spectrum", "method": {"name": "harmonic modes at Γ, from force constants, Born charges and Raman tensors by perturbation theory in r²SCAN, with Placzek's formula for a powder's areas at 532 nm and 300 K, off resonance", "program": "The DFT code, with our own scripts for the modes, their symmetries and their areas", "known_error": "In our tests on 40 insulators, half of 110 measured Raman lines were met within 1.4%, and nine in ten within 7%; the line of largest area was the one that is measured strongest in 8 of 10 crystals (whose spectra we took from memory), and no efficiency was set against a measured one."}, "notes": ["Strongest means of largest area. Widths aren't calculated, and a narrow line may stand taller.", "Stability away from Γ wasn't calculated.", "The remaining notes are on the crystal's structure and ground state.", "A real form can lie above another if it is made at high pressure or temperature. DFT can also misrank two forms, as r²SCAN puts rutile above anatase, and hcp Co above bcc.", "The gap in r²SCAN is typically 20 to 30% too narrow, by our tests."], "caution": "Some of these results are doubtful; see the notes after them.", "values": {"lines_allowed_by_symmetry": 57, "strongest_line_cm-1": 594, "strongest_line_percent_of_area": 21, "strongest_line_efficiency_1e-9_per_cm_per_sr": 28, "total_efficiency_1e-9_per_cm_per_sr": 130, "lines": [{"frequency_cm-1": 41, "symmetry": "B1", "area_percent_of_strongest": null, "kinetic_energy_and_motion": "Ba 59%, O 26%"}, {"frequency_cm-1": 63, "symmetry": "A", "area_percent_of_strongest": 16, "kinetic_energy_and_motion": "Ba 82%"}, {"frequency_cm-1": 132, "symmetry": "B3", "area_percent_of_strongest": 14, "kinetic_energy_and_motion": "O 58%, Ba 32%"}, {"frequency_cm-1": 148, "symmetry": "A", "area_percent_of_strongest": 18, "kinetic_energy_and_motion": "O 62%, Ba 25%"}, {"frequency_cm-1": 225, "symmetry": "A", "area_percent_of_strongest": 23, "kinetic_energy_and_motion": "O 79%, Si 16%"}, {"frequency_cm-1": 308, "symmetry": "B1", "area_percent_of_strongest": 70, "kinetic_energy_and_motion": "O 95%"}, {"frequency_cm-1": 392, "symmetry": "A", "area_percent_of_strongest": 16, "kinetic_energy_and_motion": "O 92%"}, {"frequency_cm-1": 594, "symmetry": "A", "area_percent_of_strongest": 100, "kinetic_energy_and_motion": "O 61%, Si 39%"}, {"frequency_cm-1": 963, "symmetry": "A", "area_percent_of_strongest": 97, "kinetic_energy_and_motion": "O 66%, Si 34%; stretches Si–O"}, {"frequency_cm-1": 1036, "symmetry": "B2", "area_percent_of_strongest": "<1", "kinetic_energy_and_motion": "O 61%, Si 39%; stretches Si–O"}], "other_lines_cm-1": [50, 52, 70, 71, 82, 85, 99, 108, 118, 123, 127, 143, 152, 175, 180, 185, 195, 256, 257, 257, 301, 357, 358, 395], "optical_modes_by_where_symmetry_allows_them": {"Raman": "15A", "Raman and infrared": "14B1 + 14B2 + 14B3"}, "mean_electronic_permittivity": 2.84}, "structure": {"cell": {"a": 4.589, "b": 5.617, "c": 12.473}, "sites": [["Ba", "4a", 0.2292, 0.1868, 0.1425], ["Si", "4a", 0.176, 0.8005, 0.9266], ["O", "4a", 0.177, 0.28, 0.5433], ["O", "4a", 0.2413, 0.0762, 0.9041], ["O", "4a", 0.2435, 0.6142, 0.8328]], "relaxed_in": "r²SCAN", "starting_structure": "a calculated one from the Materials Project"}, "ground_state": {"method": "r²SCAN", "program": "dft", "energy_above_hull_meV_per_atom": 15, "magnetic_order": "none"}, "notes_on_the_results": {"notes": ["Of the 57 lines, 10 are described in full, and 23 of the highest aren't listed at all. What is described has about 74% of the area, and takes in the 8 strongest above 50 cm⁻¹.", "Its lines under 50 cm⁻¹ aren't counted among the strongest, in the shares or in the efficiencies. They lie close to the laser's own line, and their areas go nearly as the inverse square of an unsure frequency. As calculated, and in percent of the strongest line above 50 cm⁻¹, the area is 1 at 41 cm⁻¹.", "The line at 963 cm⁻¹ is 97% as strong as the strongest, so a small error could make them change places.", "Polar modes are given at their transverse frequencies, with only the Raman area that is scattered near those. Their longitudinal and oblique waves scatter at other frequencies, up to 1080 cm⁻¹, and are left out of the lines, the total and the shares.", "The remaining notes are on the crystal's structure and ground state.", "The crystal lies 15 meV per atom above another structure of this formula, one from the Materials Project in space group C2/c."]}, "run_times": {"this_property": ["r²SCAN DFPT Γ-point phonons, permittivity and Born charges with their ground state (20 atoms, 32 k-points): 8.9 min on 16 vCPUs (AMD EPYC).", "r²SCAN DFPT Raman tensors and χ⁽²⁾ with their ground state (20 atoms, 24 k-points, 48-point k-mesh for the field's response in a reduced basis): 10 min on 16 vCPUs (AMD EPYC).", "Together these used 5.1 vCPU-hours."]}}